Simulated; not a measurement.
{"reaction": "[Co(C₄H₄O₆)(H₂O)₄]⁺ + e⁻ ⇌ [Co(C₄H₄O₆)(H₂O)₃] + H₂O", "what": "Reduction of Co(III) with 1 × L-tartrate, at a net charge of +1, to Co(II), with no proton", "ligand": {"name": "L-tartrate", "as_a_neutral_molecule": "C₄H₆O₆", "SMILES_without_its_movable_protons,_and_with_its_donors_numbered": "[O-:2]C(=[O:3])[C@H]([O-:1])[C@@H]([O-:6])C([O-:4])=[O:5]"}, "about": "An equilibrium in water at 25 °C and infinite dilution, of the sort that decides what wet etches, cleans and polishes dissolve and keep in solution. A complex here has one central atom, and is given in its lowest form found, with whatever number of bound waters that has. Ions and ligands are crossed to fill series, so many of these species would really precipitate, polymerise or react further, or form too slowly to be seen, and none of that is considered.", "series": ["Reduction of M(III) with 1 × L-tartrate, at a net charge of +1, to M(II), with no proton", "Reduction of Co(III) with 1 × L, at a net charge of +1, to Co(II), with no proton", "Reduction of Co(III) with n × L-tartrate, at a net charge of +3 − 2n, to Co(II), with no proton", "Reduction of Co(III) with 1 × L-tartrate, at a net charge of q, to Co(II), with no proton"], "method": {"solvent": "There are two models of the water, both inside a continuum. The fuller one gives each solute 12 explicit outer waters, beyond any that are bound to its centre. The other has no outer waters. The continuum has no hydrogen bonds, and hydrates small or highly charged ions too weakly, so without outer waters a reaction that neutralises charge is often too favourable by many powers of ten.", "structures": "The learned potential OrbMol-v2, with a cheap continuum and corrections from DFT, searched the number of bound waters, the donors, the protons' places, the shape and the conformation. The lowest forms were then relaxed in B3LYP-D4 by PySCF, in C-PCM water with SMD's radii, with def2-SVP on H to F, def2-TZVP on heavier atoms (less the main groups' f functions), and diffuse functions on N, chalcogens and halogens. They were ranked by their free energy in ωB97M-V, the main method, less 8 kJ/mol for each bound water, which is our estimate of its gain from outer waters. The lowest was given outer waters, as were any close second and any likely form with one or two more bound waters, which may last only among outer ones. The lowest of those was then taken, by that method and the potential's vibrations, or by DFT's own where those were in doubt. It's used in every method. The model with no outer waters uses the form from which that cluster was begun, which needn't be its own lowest. Except under its clusters, a species is described below as it is with no outer waters.", "outer_waters": "The learned potential searched about 250 arrangements of the outer waters on that form, and B3LYP-D4 relaxed the whole of the likeliest cluster in which the solute keeps its protons and ligands. Its vibrations are from one-sided differences of DFT's forces, less the potential's estimate of their anharmonic error. A solute X has the chemical potential of X(H₂O)₁₂, less that of (H₂O)₁₂ at a twelfth of the liquid's concentration. One minimum so stands for the liquid's many arrangements. Bound waters may come off as it relaxes, which leaves more than 12 outer ones, and those further ones are subtracted at water's own chemical potential. The solute's conformation isn't searched again among the waters, so it may keep an inner hydrogen bond that they would really open. A free ligand, or an ion with only water's ligands, usually has the mean of two or three independent searches. Any CCSD(T) value with outer waters is ωB97M-V's, plus what CCSD(T) changes in the reaction without them, in which each proton is for this counted as H₃O⁺ less H₂O. There is none if a species has another form among the waters.", "free_energies": "All methods share the terms for nuclear motion: a rigid rotor with B3LYP-D4's unscaled harmonic vibrations, from differences of its forces, with Grimme's free-rotor entropy for modes under about 100 cm⁻¹. Small imaginary wavenumbers, which waters' nearly free turns often give, count as real. The terms include the spin's multiplicity and the symmetry number, which for a complex and its clusters is that of its donors on the nearest ideal polyhedron, halved if it's chiral and its ligand isn't. A linear complex has the whole molecule's, if that is larger. Other forms, conformers and orbital degeneracy aren't counted. Solutes are at 1 mol/L, and water is the pure liquid.", "stand_ins": "So it searched again, with a closed-shell element standing in for the centre, for the forms of [Co(C₄H₄O₆)(H₂O)₄]⁺. DFT relaxed both results with the real element, and the second was taken if it was clearly lower or a new form.", "energies": "Final energies are single points by PySCF, in the def2-TZVPD basis with density fitting, in SMD's continuum of water at 25 °C, with SMD18's radii for Br and I and at least 2 Å for each metal. Elements past Kr have def2's scalar-relativistic core potentials, and there is no other relativity, no spin–orbit coupling and no counterpoise correction. The second continuum is C-PCM, with 1.2 times the van der Waals radii (1.32 Å for H, and at least 2.4 Å for metals) and no surface tensions. The values in a vacuum are on the same structures. There most ions with two or more negative charges don't bind their last electrons, which only the basis holds in. Open shells are unrestricted. Several fillings of the centre's open shell were tried where its levels lie close. ", "water": "With outer waters, a water molecule's chemical potential is the step from (H₂O)₁₂ to (H₂O)₁₃, by the means of about 16 searches of each. Without them, it's that of one molecule in the continuum, at 55.34 mol/L.", "protons": "With outer waters, the proton's chemical potential is calculated, as the step from (H₂O)₁₂ to H⁺(H₂O)₁₂. Without them it isn't calculated: its hydration free energy is −1112.5 kJ/mol, which Tissandier and colleagues derived from measurements (as given by Kelly, Cramer and Truhlar, J. Phys. Chem. B 111, 408).", "electrons": "The electron is at the standard hydrogen electrode, with H₂ gas at 1 bar calculated in the same method.", "properties": "Charges, spins and Wiberg's bond orders are of ωB97M-V's orbitals in SMD, in intrinsic atomic orbitals that are built on the free atoms' Hartree–Fock orbitals. The frontier levels are that calculation's too, where the lowest empty one is often a diffuse state, and the dipole is about the centre of mass.", "tests": "Of 464 species that were searched again with twice the starts, 13 came out over 14 kJ/mol lower with outer waters, which is 2.5 powers of ten in a constant, and 13 as much higher. The largest fall was 25 kJ/mol. Of 925 searches of outer waters on ions that had several, 1 ended over 25 kJ/mol above their middle one, or the lower of two. Such a stray is left out, but wouldn't be noticed in a complex with a ligand, which nearly always has only one. In 189 reactions with no outer waters, ωB97M-V/def2-QZVPPD was 2.9 kJ/mol from the main method on average (4.2% of their free energies' mean size). In 189 reactions with no outer waters, ωB97M-V by Psi4 was 0.9 kJ/mol from the main method on average (1.3% of their free energies' mean size).", "runs": "The runs below include those on rival forms, whose warnings needn't apply to the forms that are used."}, "results": [{"model": "with 12 outer waters", "equation": "[Co(C₄H₄O₆)(H₂O)₄]⁺ + e⁻ ⇌ [Co(C₄H₄O₆)(H₂O)₃] + H₂O", "known_error": "Against 76 potentials that were measured, or follow from measured constants, ωB97M-V's values with 12 outer waters were 0.20 V off on average (34% of their mean size), with a mean error of +0.12. The other methods' average misses were: PBE0-D3(BJ) 0.19, r²SCAN-D4 0.31, CCSD(T) 0.08 (on 12). Between like-charged cases that differ only in the ion or the ligand, the 104 changes were off by 35% of their measured mean size, and 96% of the 83 of 0.2 V or more had the right sign. Within one oxidation state, the 46 changes were off by 14% of their measured mean size, and 100% of the 35 of 0.2 V or more had the right sign. The check of ωB97M-V, whose marks were 0.3 V, 50% and 85%, was passed. For the 4 with this case's charges, the mean error was +0.19. For the 7 with this ion, the mean error was +0.07, with a standard deviation of 0.13. Too few have this ligand to give an error for those.", "scatter": "Independent searches of one solute's outer waters scatter by about 6 kJ/mol, which here is a standard deviation of about 0.08 in the value.", "standard potential against the hydrogen electrode, in V": {"ωB97M-V": 1.51, "PBE0-D3(BJ)": 1.74, "r²SCAN-D4": 0.73}, "agreement": "The 3 methods agree in sign, and span 1.01, or 67% of ωB97M-V's value. They share the structures and the model of the water, whose errors aren't in that spread."}, {"model": "with no outer waters", "equation": "[Co(C₄H₄O₆)(H₂O)₄]⁺ + e⁻ ⇌ [Co(C₄H₄O₆)(H₂O)₃] + H₂O", "known_error": "Against 76 potentials that were measured, or follow from measured constants, ωB97M-V's values with no outer waters were 0.47 V off on average (83% of their mean size), with a mean error of +0.43. The other methods' average misses were: PBE0-D3(BJ) 0.36, r²SCAN-D4 0.27, LC-ωPBE-D3(BJ) 0.44, CCSD(T) 0.29 (on 12). Between like-charged cases that differ only in the ion or the ligand, the 104 changes were off by 29% of their measured mean size, and 99% of the 83 of 0.2 V or more had the right sign. Within one oxidation state, the 46 changes were off by 18% of their measured mean size, and 100% of the 35 of 0.2 V or more had the right sign. The check of ωB97M-V, whose marks were 0.3 V, 50% and 85%, was missed. For the 4 with this case's charges, the mean error was +0.48. For the 7 with this ion, the mean error was +0.54, with a standard deviation of 0.31. Too few have this ligand to give an error for those.", "standard potential against the hydrogen electrode, in V": {"ωB97M-V": 1.9, "PBE0-D3(BJ)": 1.87, "r²SCAN-D4": 0.95, "LC-ωPBE-D3(BJ)": 1.75}, "agreement": "The 4 methods agree in sign, and span 0.95, or 50% of ωB97M-V's value. They share the structures and the model of the water, whose errors aren't in that spread.", "in_another_continuum": {"ωB97M-V in C-PCM": 1.98}}], "free_energy's_parts_kJ_per_mol, with H₂ as the reductant": {"ωB97M-V energy in a vacuum": 921.4, "ωB97M-V SMD solvation": 82.6, "the protons' cited hydration": -1112.5, "B3LYP-D4 nuclear motion, with spin and symmetry": -74.6, "total with no outer waters": -183.1, "ωB97M-V change to the model with outer waters": 37.9, "total with 12 outer waters": -145.2}, "species": [{"species": "[Co(C₄H₄O₆)(H₂O)₄]⁺", "spin": "singlet", "spins_tried": ["singlet", "quintet"], "coordination_number": 6, "shape": "octahedral", "opposite_each_other": ["H₂O and H₂O", "H₂O and alcohol O of C₄H₄O₆", "H₂O and carboxyl O of C₄H₄O₆"], "bonds_to_the_centre": [{"donor": "alcohol O of C₄H₄O₆", "B3LYP-D4_lengths_Å": [1.84], "ωB97M-V_bond_orders": [0.56]}, {"donor": "carboxyl O of C₄H₄O₆", "B3LYP-D4_lengths_Å": [1.866], "ωB97M-V_bond_orders": [0.46]}, {"donor": "H₂O", "B3LYP-D4_lengths_Å": [1.92, 1.943, 1.963, 1.978], "ωB97M-V_bond_orders": [0.35, 0.31, 0.28, 0.25]}], "ωB97M-V_charges_e": {"Co": 1.46, "C₄H₄O₆": -1.15, "H₂O, on average": 0.17}, "the_ligands'_movable_protons_are_on": {"alcohol O": 1, "carboxyl O": 1}, "most_positive_proton": {"on": "O", "ωB97M-V_charge_e": 0.447, "B3LYP-D4_bond_length_Å": 0.974}, "ωB97M-V_levels_eV": {"highest filled": -10.006, "lowest empty": -0.347}, "ωB97M-V_dipole_D": 16.89, "ωB97M-V_SMD_solvation_energy_kJ_per_mol": -413.6, "B3LYP-D4_zero_point_energy_kJ_per_mol": 516.7, "symmetry_number": 1, "searched": {"relaxations by the learned potential": 696, "constitutions ranked by DFT": 88, "forms that DFT began to relax": 27}, "other_forms": [{"form": "[Co(C₄H₄O₆)(H₂O)₃]⁺", "spin": "singlet", "shape": "octahedral", "donors": {"carboxyl O of C₄H₄O₆": 2, "alcohol OH of C₄H₄O₆": 1, "H₂O": 3}, "the_ligands'_movable_protons_are_on": {"alcohol O, bound to the centre": 1, "alcohol O": 1}, "free_energy_above_it_with_no_outer_waters_kJ_per_mol": {"ωB97M-V": 13.5, "PBE0-D3(BJ)": 13.1, "r²SCAN-D4": 14.8, "LC-ωPBE-D3(BJ)": 10.1}}, {"form": "[Co(C₄H₅O₆)(OH)(H₂O)₃]⁺", "spin": "quintet", "shape": "octahedral", "donors": {"carboxyl O of C₄H₅O₆": 1, "alcohol OH of C₄H₅O₆": 1, "H₂O": 3, "OH": 1}, "the_ligands'_movable_protons_are_on": {"alcohol O, bound to the centre": 1, "alcohol O": 1, "carboxyl O": 1}, "free_energy_above_it_with_no_outer_waters_kJ_per_mol": {"ωB97M-V": 47.5, "PBE0-D3(BJ)": 12.1, "r²SCAN-D4": 45.4, "LC-ωPBE-D3(BJ)": 44.4}}], "B3LYP-D4_harmonic_wavenumbers_cm⁻¹": "7 59 65 80 106 112 146 149 164 176 188 193 196 216 232 246 269 283 304 344 364 389 422 429 449 459 476 494 519 534 584 595 609 625 640 647 693 746 763 781 793 805 846 906 913 1004 1086 1100 1126 1182 1222 1264 1304 1330 1344 1354 1422 1580 1588 1597 1600 1692 1760 3040 3052 3114 3689 3697 3703 3710 3724 3748 3770 3780 3794", "B3LYP-D4_atoms_Å": "Co 0.000 0.000 0.000; O 0.799 -0.845 1.459; C 0.843 -0.118 2.538; O 1.351 -0.502 3.586; C 0.197 1.267 2.382; O -0.416 1.391 1.131; C 1.249 2.371 2.608; O 2.307 2.225 1.675; C 0.634 3.758 2.475; O 1.075 4.597 1.714; O -0.393 3.951 3.290; H -0.546 1.356 3.195; H 1.630 2.283 3.641; O -1.688 -0.850 0.451; O 1.648 0.854 -0.490; O 0.478 -1.508 -1.189; O -0.863 0.881 -1.527; H 2.350 0.199 -0.652; H -0.127 -1.618 -1.943; H -2.265 -1.000 -0.320; H -1.587 1.468 -1.244; H 2.644 3.108 1.437; H -0.229 1.457 -1.992; H -2.182 -0.252 1.042; H 1.966 1.431 0.266; H 0.483 -2.364 -0.726; H -0.738 4.860 3.188", "its_clusters_with_outer_waters": [{"hydrogen_bonds_given_to_the_outer_waters": 8, "hydrogen_bonds_taken_from_them": 5, "ωB97M-V_charge_on_them_e": 0.44, "B3LYP-D4_bonds_to_the_centre_Å": {"alcohol O of C₄H₄O₆": [1.861], "carboxyl O of C₄H₄O₆": [1.869], "H₂O": [1.933, 1.941, 1.952, 1.964]}, "ωB97M-V_chemical_potential_less_that_with_no_outer_waters_kJ_per_mol": -49.8}], "the_first_cluster's_B3LYP-D4_atoms_Å": "Co 0.000 0.000 0.000; O 1.109 -0.941 1.175; C 1.785 -0.206 1.992; O 2.590 -0.679 2.801; C 1.498 1.297 1.884; O 0.502 1.530 0.932; C 2.779 2.076 1.532; O 3.301 1.623 0.295; C 2.489 3.572 1.445; O 2.766 4.193 0.422; O 1.959 4.077 2.522; H 1.179 1.624 2.891; H 3.516 1.929 2.342; O -1.466 -0.217 1.253; O 1.487 0.267 -1.207; O -0.482 -1.669 -0.916; O -1.127 1.005 -1.237; H 1.976 -0.600 -1.439; H -0.455 -1.591 -1.915; H -2.091 -0.926 0.963; H -2.085 0.728 -1.225; H 3.560 2.410 -0.221; H -1.131 1.959 -0.977; H -2.023 0.616 1.298; H 2.159 0.834 -0.745; H 0.141 -2.400 -0.656; H 1.751 5.085 2.458; O -3.048 -2.074 0.009; H -2.215 -2.283 -0.465; H -3.420 -2.913 0.318; O 1.416 6.586 2.474; H 1.684 6.885 1.567; H 0.458 6.730 2.525; O 0.777 0.990 -3.808; H 0.186 1.757 -3.838; H 1.042 0.911 -2.864; O 2.432 6.919 -0.014; H 2.563 5.945 0.031; H 1.813 7.060 -0.747; O -0.421 -1.428 -3.568; H -1.275 -1.523 -4.016; H -0.109 -0.503 -3.752; O 2.773 -1.901 -1.799; H 2.339 -2.583 -1.237; H 2.554 -2.174 -2.722; O -3.090 1.915 1.194; H -2.514 2.623 0.837; H -3.540 1.551 0.405; O 1.283 -3.593 -0.196; H 1.185 -4.524 -0.445; H 1.717 -3.582 0.697; O 1.898 -2.741 -4.279; H 1.012 -2.327 -4.154; H 2.276 -2.301 -5.056; O -1.021 3.431 0.021; H -0.303 2.924 0.486; H -0.631 4.261 -0.290; O -3.723 0.340 -1.088; H -4.276 0.348 -1.884; H -3.700 -0.592 -0.772; O 2.638 -3.451 2.187; H 2.238 -3.933 2.927; H 2.630 -2.506 2.465"}, {"species": "[Co(C₄H₄O₆)(H₂O)₃]", "spin": "quartet", "spins_tried": ["quartet"], "ωB97M-V_⟨S²⟩": 3.755, "coordination_number": 6, "shape": "octahedral", "opposite_each_other": ["H₂O and alcohol OH of C₄H₄O₆", "H₂O and carboxyl O of C₄H₄O₆", "H₂O and carboxyl O of C₄H₄O₆"], "bonds_to_the_centre": [{"donor": "carboxyl O of C₄H₄O₆", "B3LYP-D4_lengths_Å": [2.064, 2.067], "ωB97M-V_bond_orders": [0.19, 0.2]}, {"donor": "alcohol OH of C₄H₄O₆", "B3LYP-D4_lengths_Å": [2.171], "ωB97M-V_bond_orders": [0.13]}, {"donor": "H₂O", "B3LYP-D4_lengths_Å": [2.111, 2.119, 2.17], "ωB97M-V_bond_orders": [0.16, 0.15, 0.14]}], "ωB97M-V_charges_e": {"Co": 1.41, "C₄H₄O₆": -1.67, "H₂O, on average": 0.09}, "ωB97M-V_spin_on_the_centre": 2.79, "the_ligands'_movable_protons_are_on": {"alcohol O, bound to the centre": 1, "alcohol O": 1}, "most_positive_proton": {"on": "O", "ωB97M-V_charge_e": 0.436, "B3LYP-D4_bond_length_Å": 0.971}, "ωB97M-V_levels_eV": {"highest filled": -9.666, "lowest empty": 0.55}, "ωB97M-V_dipole_D": 25.73, "ωB97M-V_SMD_solvation_energy_kJ_per_mol": -300.2, "B3LYP-D4_zero_point_energy_kJ_per_mol": 434.8, "symmetry_number": 1, "searched": {"relaxations by the learned potential": 1056, "constitutions ranked by DFT": 123, "forms that DFT began to relax": 24}, "other_forms": [{"form": "[Co(C₄H₄O₆)(H₂O)₅]", "spin": "quartet", "shape": "octahedral", "donors": {"carboxyl O of C₄H₄O₆": 1, "H₂O": 5}, "the_ligands'_movable_protons_are_on": {"alcohol O": 2}, "free_energy_above_it_with_no_outer_waters_kJ_per_mol": {"ωB97M-V": 9.0, "PBE0-D3(BJ)": 7.2, "r²SCAN-D4": 2.1, "LC-ωPBE-D3(BJ)": 17.7}}, {"form": "[Co(C₄H₄O₆)(H₂O)₄]", "spin": "quartet", "shape": "octahedral", "donors": {"carboxyl O of C₄H₄O₆": 2, "H₂O": 4}, "the_ligands'_movable_protons_are_on": {"alcohol O": 2}, "free_energy_above_it_with_no_outer_waters_kJ_per_mol": {"ωB97M-V": 7.3, "PBE0-D3(BJ)": 8.5, "r²SCAN-D4": 3.2, "LC-ωPBE-D3(BJ)": 15.5}}], "B3LYP-D4_harmonic_wavenumbers_cm⁻¹": "52 61 64 81 89 109 113 119 137 142 144 171 182 190 221 240 271 302 306 313 330 367 375 393 400 405 425 444 510 535 546 556 558 562 637 725 770 861 870 966 1048 1065 1121 1200 1230 1307 1324 1346 1378 1418 1450 1573 1578 1582 1621 1647 3010 3115 3633 3751 3752 3753 3758 3826 3830 3830", "B3LYP-D4_atoms_Å": "Co 0.000 0.000 0.000; O 1.354 0.278 1.537; C 1.244 1.390 2.162; O 2.063 1.838 2.979; C -0.007 2.228 1.822; O -1.044 1.386 1.305; C 0.266 3.305 0.751; O 0.970 4.381 1.326; C 0.992 2.802 -0.517; O 0.647 1.679 -1.010; O 1.850 3.561 -1.005; H -0.358 2.740 2.729; H -0.733 3.638 0.406; O 1.220 -1.239 -1.212; O -1.692 -0.231 -1.241; O -0.615 -1.829 0.993; H -1.469 0.910 2.037; H 1.629 4.649 0.655; H 0.983 -2.180 -1.221; H 1.286 -0.976 -2.145; H -2.138 -1.094 -1.256; H -2.396 0.430 -1.145; H -1.577 -1.958 1.024; H -0.328 -1.851 1.920", "forms_compared_with_outer_waters": {"about": "Each is from its own search, and as DFT left it. Their free energies are by ωB97M-V and the learned potential's vibrations, and are unsure by about 10 kJ/mol. ", "forms": [{"form": "[Co(C₄H₄O₆)(H₂O)₃]", "spin": "quartet", "shape": "octahedral", "donors": {"carboxyl O of C₄H₄O₆": 2, "alcohol OH of C₄H₄O₆": 1, "H₂O": 3}, "the_ligands'_movable_protons_are_on": {"alcohol O, bound to the centre": 1, "alcohol O": 1}, "free_energy_kJ_per_mol": 0}, {"form": "[Co(C₄H₄O₆)(H₂O)₅]", "spin": "quartet", "shape": "octahedral", "donors": {"carboxyl O of C₄H₄O₆": 1, "H₂O": 5}, "the_ligands'_movable_protons_are_on": {"alcohol O": 2}, "free_energy_kJ_per_mol": 8}]}, "its_clusters_with_outer_waters": [{"hydrogen_bonds_given_to_the_outer_waters": 6, "hydrogen_bonds_taken_from_them": 6, "ωB97M-V_charge_on_them_e": 0.1, "B3LYP-D4_bonds_to_the_centre_Å": {"carboxyl O of C₄H₄O₆": [2.093, 2.134], "alcohol OH of C₄H₄O₆": [2.135], "H₂O": [2.088, 2.11, 2.191]}, "ωB97M-V_chemical_potential_less_that_with_no_outer_waters_kJ_per_mol": -28.1}], "the_first_cluster's_B3LYP-D4_atoms_Å": "Co 0.000 0.000 0.000; O 1.692 0.618 1.145; C 1.523 1.685 1.820; O 2.355 2.162 2.622; C 0.180 2.405 1.598; O -0.832 1.451 1.326; C 0.222 3.401 0.423; O 1.049 4.495 0.764; C 0.653 2.806 -0.931; O 0.236 1.656 -1.258; O 1.366 3.539 -1.655; H -0.073 2.973 2.503; H -0.822 3.736 0.279; O 0.906 -1.181 -1.464; O -1.990 -0.540 -0.450; O 0.066 -1.849 1.174; H -1.198 1.102 2.198; H 1.478 4.787 -0.064; H 0.509 -2.080 -1.506; H 0.930 -0.819 -2.390; H -2.087 -1.494 -0.595; H -2.636 -0.314 0.275; H -0.321 -1.828 2.085; H 1.023 -2.028 1.327; O 2.758 -1.783 1.761; H 2.635 -0.830 1.532; H 3.519 -2.096 1.250; O 1.295 3.851 4.598; H 0.980 4.645 4.108; H 1.717 3.296 3.904; O -3.705 0.104 1.536; H -4.303 -0.621 1.774; H -3.188 0.291 2.350; O -1.846 0.621 3.569; H -1.400 -0.236 3.780; H -1.540 1.281 4.243; O -0.617 -1.773 3.815; H 0.331 -1.788 4.133; H -1.060 -2.523 4.239; O 1.988 -1.787 4.437; H 2.302 -0.887 4.696; H 2.351 -1.904 3.532; O -0.929 2.449 5.371; H -0.133 2.968 5.080; H -1.598 3.115 5.589; O 0.992 -0.176 -3.963; H 1.412 0.723 -3.983; H 1.527 -0.718 -4.562; O 2.140 2.308 -3.966; H 1.827 2.858 -4.700; H 1.842 2.779 -3.144; O 0.382 5.956 3.013; H 0.624 5.536 2.156; H 0.916 6.763 3.059; O 2.896 0.761 4.981; H 2.792 1.228 4.123; H 3.851 0.758 5.148; O -0.346 -3.603 -0.923; H -0.379 -3.123 -0.064; H -1.267 -3.653 -1.222"}], "run_times": ["a search by a learned potential (OrbMol-v2, with a cheap continuum), with single points and forces by B3LYP-D4 in C-PCM water in PySCF, 4 runs (30 atoms): 1,667 to 3,746 s each on 16 vCPUs (AMD EPYC).", "relaxation of the likeliest forms by B3LYP-D4 in C-PCM water, in PySCF, 6 runs (27 to 30 atoms): 903 to 4,379 s each on 16 vCPUs (AMD EPYC, Intel Xeon).", "a search by a learned potential (OrbMol-v2, with a cheap continuum and a closed-shell stand-in for the centre), with single points and forces by B3LYP-D4 in C-PCM water in PySCF (30 atoms): 2,095 s on 16 vCPUs (Intel Xeon).", "a search by a learned potential (OrbMol-v2, with a cheap continuum), with single points by B3LYP-D4 in C-PCM water in PySCF (3 atoms): 18 s on 8 vCPUs (AMD EPYC).", "relaxation of the likeliest forms by B3LYP-D4 in C-PCM water, in PySCF (3 atoms): 17 s on 4 vCPUs (AMD EPYC).", "vibrations by B3LYP-D4 in C-PCM water, in PySCF, 2 runs (2 to 3 atoms): 5 to 7 s each on 4 vCPUs (AMD EPYC).", "def2-TZVPD single points in PySCF, in four functionals in SMD water, and in ωB97M-V also in C-PCM and a vacuum, 2 runs (2 to 3 atoms): 5 to 11 s each on 4 vCPUs (AMD EPYC).", "def2-TZVPD single points in PySCF, in four functionals in SMD water, and in ωB97M-V also in C-PCM and a vacuum, 16 runs (24 to 30 atoms): 757 to 1,714 s each on 8 vCPUs (AMD EPYC, Intel Xeon).", "vibrations by B3LYP-D4 in C-PCM water, in PySCF, 3 runs (24 to 27 atoms): 969 to 1,467 s each on 16 vCPUs (AMD EPYC, Intel Xeon).", "vibrations by B3LYP-D4 in C-PCM water, in PySCF, 3 runs (27 to 30 atoms): 971 to 1,350 s each on 32 vCPUs (AMD EPYC).", "a search of outer waters by a learned potential (OrbMol-v2, with a cheap continuum), 3 runs (60 to 66 atoms): 955 to 2,082 s each on 32 vCPUs (AMD EPYC).", "relaxation with outer waters by B3LYP-D4 in C-PCM water, in PySCF, 3 runs (60 to 66 atoms): 1,229 to 1,961 s each on 32 vCPUs (AMD EPYC).", "vibrations with outer waters by B3LYP-D4 in C-PCM water, in PySCF, 9 runs (60 to 63 atoms): 1,977 to 3,535 s each on 32 vCPUs (AMD EPYC, Intel Xeon).", "def2-TZVPD single points in PySCF, in three functionals in SMD water, 3 runs (60 to 66 atoms): 1,697 to 2,585 s each on 32 vCPUs (AMD EPYC, Intel Xeon).", "a search by a learned potential (OrbMol-v2, with a cheap continuum), with single points by B3LYP-D4 in C-PCM water in PySCF, 2 runs (30 atoms): 1,349 to 1,476 s each on 16 vCPUs (AMD EPYC).", "relaxation by B3LYP-D4 in C-PCM water, in PySCF (2 atoms): 17 s on 4 vCPUs (AMD EPYC)."]}